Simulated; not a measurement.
{"formula": "YAg2Cl5", "space_group": "C2/c", "property": "orbital make-up of the electronic states", "method": {"name": "r²SCAN+rVV10, with Löwdin's projections of the states", "program": "our DFT code", "known_error": "In our tests on 61 crystals, our DFT code and VASP agreed within 0.05 eV on a centre and 1 point on a share nine times in ten, but another choice of orbitals often changes a share by 10 to 60% of itself, and typically moves a centre by 0.1 eV, or by 0.3 for an early metal's d and 0.7 for a metal's p."}, "notes": ["Our DFT code projects the states on free atoms' orbitals, made orthogonal by Löwdin's method, and our own script averages over energy, so counts and shares are approximate.", "A shell's centre is the mean energy of the middle 80% of its filled states, over all its element's atoms, and its marks are the means around their 10% and 90% points. Its count includes its share of the bonds, so a formally empty shell has one too.", "Energies are from the valence-band top, and states are counted down to −12 eV, or −17 for Y 4d and Cl 3p. A shell may have gaps between its marks, so its centre is a mean and needn't be a level. Weight in a distant band can pull a mark far out, and the centre too.", "The shares of the highest filled and the lowest empty state are means over any states that are degenerate with them. Those within 0.3 eV can differ, since a flatter band nearby can outweigh that state.", "The d shell of Y is wide enough to take in part of the neighbours' states, so its weight in the filled states can be too high.", "The remaining notes are on the crystal's structure and ground state.", "r²SCAN+rVV10 puts Cu's and Ag's filled d levels too high, so such a compound's gap is typically 1 to 2 eV too narrow, and can close."], "caution": "Some of these results are doubtful; see the notes after them.", "values": {"filled_shells": {"Ag 4d": {"electrons_per_atom": 9.9, "centre_eV": -1.82, "lower_mark_eV": -3.6, "upper_mark_eV": -0.5}, "Y 4d": {"electrons_per_atom": 1.6, "centre_eV": null, "lower_mark_eV": null, "upper_mark_eV": -1.6}, "Cl 3p": {"electrons_per_atom": 5.5, "centre_eV": -2.97, "lower_mark_eV": -4.2, "upper_mark_eV": -0.9}}, "shares_within_0.3_eV_of_the_valence_band_top_percent": {"Ag 4d": 52, "Cl 3p": 45, "Y 4d": 1, "the rest": 1}, "shares_within_0.3_eV_of_the_conduction_band_bottom_percent": {"Y 4d": 41, "Cl 3p": 5, "Ag 4d": 1, "the rest": 54}, "shares_of_the_highest_filled_state_percent": {"Ag 4d": 49, "Cl 3p": 49, "Y 4d": 1, "the rest": 1}, "shares_of_the_lowest_empty_state_percent": {"Cl 3p": 4, "Y 4d": 4, "the rest": 92}}, "structure": {"cell": {"a": 12.637, "b": 6.972, "c": 9.687, "beta": 110.28}, "sites": [["Ag", "8f", 0.1203, 0.4684, 0.1966], ["Y", "4a", 0, 0, 0], ["Cl", "4e", 0, 0.8333, 0.25], ["Cl", "8f", 0.0926, 0.3212, 0.4503], ["Cl", "8f", 0.2001, 0.1423, 0.1339]], "relaxed_in": "r²SCAN+rVV10", "starting_structure": "a calculated one from the Alexandria database"}, "ground_state": {"method": "r²SCAN+rVV10", "program": "our DFT code", "energy_above_hull_meV_per_atom": 34, "magnetic_order": "none"}, "notes_on_the_results": {"notes": ["Part of Y 4d lies far down, among the s bands, which pull its lower mark down to −15.0 eV, and can pull its centre too, which comes out at −4.94 eV, so neither is given as a value.", "The rest of the states lies in shells that aren't named, such as most elements' outer s, or in no orbital, as between the atoms. At the conduction-band bottom it is so large that the named shells are a poor description. Most metals' empty p shells aren't projected on, so their neighbours' counts and shares take in part of that weight."]}, "run_times": {"this_property": ["Our DFT code, r²SCAN+rVV10 single point with density of states (16 atoms, 75 k-points, 600-point k-mesh for the density of states): 54 s on 16 vCPUs (Intel Xeon)."]}}